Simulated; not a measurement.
{"formula": "PdAu3Zn2", "space_group": "C2/m", "property": "plasma frequency and Fermi velocity", "method": {"name": "r²SCAN", "program": "The DFT code and BoltzTraP2 26.3.1", "known_error": "In our tests on 28 metals, its plasma frequencies missed the measured ones by 13% in the median and were mostly too high, most of all in the magnets Fe and FeSn, at 1.7 and 2.6 times the measured."}, "notes": ["BoltzTraP2 interpolated the bands from 6039 irreducible k-points. The sums over the Fermi surface are at 300 K, without spin–orbit coupling. The plasma frequency is Drude's, unscreened. All electrons are taken to have one mean free path λ, which isn't calculated. Correlations that make electrons heavier are left out."], "structure": {"cell": {"a": 14.513, "b": 4.096, "c": 6.636, "beta": 90.95}, "sites": [["Pd", "4i", 0.1521, 0, 0.2877], ["Au", "4i", 0.0644, 0, 0.8466], ["Au", "4i", 0.3153, 0, 0.013], ["Au", "4i", 0.3821, 0, 0.428], ["Zn", "4i", 0.2299, 0, 0.6581], ["Zn", "4i", 0.4592, 0, 0.7838]], "relaxed_in": "r²SCAN", "starting_structure": "a calculated one from the Alexandria database"}, "values": {"plasma_frequency_eV": 6.62, "rms_fermi_velocity_1e5_m_per_s": 9.85, "resistivity_times_mean_free_path_1e-16_ohm_m2": 11.5, "lowest_plasma_frequency_eV": 6.39, "highest_plasma_frequency_eV": 6.9, "resistivity_times_mean_free_path_along_best_axis_1e-16_ohm_m2": 10.9, "resistivity_times_mean_free_path_along_worst_axis_1e-16_ohm_m2": 12.2}, "ground_state": {"method": "r²SCAN", "program": "dft", "energy_above_hull_meV_per_atom": 60, "magnetic_order": "none"}, "notes_on_the_results": {"notes": ["The plasma frequency is 6.90 eV along b, 6.57 at 8° from [10−1] and 6.39 at 32° from the normal to the ab plane, with a root mean square of 6.62. On their own k-mesh, these sums have 0.28 states per eV and atom at the Fermi level.", "The resistivity times λ is 10.9 × 10⁻¹⁶ Ω m² along b, 11.5 at 10° from [10−1] and 12.2 at 31° from [101], with a harmonic mean of 11.5."]}, "run_times": {"this_property": ["r²SCAN single point with band energies, 16 runs (12 atoms, 240 k-points): from 16 s (bands at 295 k-points) to 73 s (bands at 1,007 k-points) on 16 vCPUs, summing to 9.8 min.", "BoltzTraP2, band interpolation and Boltzmann transport, 4 runs (12 atoms, 6 bands): from 9 s (112 irreducible k-points) to 29 s (2,093 irreducible k-points) on 4 vCPUs (AMD EPYC), summing to 62 s.", "BoltzTraP2, band interpolation and Boltzmann transport (12 atoms, 6 bands, 6,039 irreducible k-points): 96 s on 32 vCPUs (Intel Xeon).", "Together these used 3.5 vCPU-hours."]}}